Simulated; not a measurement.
{"formula": "Eu2Mo4O15", "space_group": "P-1", "property": "magnetic ground state among collinear orders", "method": {"name": "r²SCAN", "program": "dft", "known_error": "On compounds whose moments are Eu's in our tests, it told rightly whether a magnet has a net moment or is an antiferromagnet in 40 of 65, gave a net moment to 25 of the 51 antiferromagnets, and gave moments to all 6 that have no magnetic order. Its competing phases and elements may have used any of our builds. Put on one zero, their energies agreed within 0.13 meV per atom in nine of ten, but about one magnetic run in fifty ended in another state."}, "notes": ["The moments are spins alone, and a site's is that within a sphere whose radius is about 0.4 of its atom's shortest bond.", "A label such as Eu1 counts that element's sites, in the structure's order.", "r²SCAN puts Eu's filled 4f levels too high, which narrows the gap of a compound of divalent Eu or closes it, and its volume can be 5% too small. It also binds trivalent Eu too weakly, by about 0.6 eV for each Eu atom beyond its usual error, in our test against measurement.", "Beside the open 4f shell of trivalent Ce, Eu or Yb, the gap in r²SCAN usually opens at the 4f levels, and was 4 to 8 times too narrow in our tests on five oxides."], "caution": "Some of these results are doubtful; see the notes after them.", "values": {"magnetic_order": "ferromagnetic", "kind_of_order_is_decided_in_this_method": false, "net_moment_μB_per_formula_unit": 12.0, "magnetisation_T": 0.43, "site_moments_μB": {"Eu1": 5.94, "Eu2": 5.93, "Eu3": 5.95, "O22": -0.04}, "list_of_orders": [{"order": "parallel spins", "energy_meV_per_magnetic_atom": 0}, {"order": "spins opposed in none of the Eu1–Eu1 pairs at 3.45 Å, none of the Eu2–Eu3 pairs at 3.70 Å, none of the Eu2–Eu2 pairs at 4.93 Å, none of the Eu1–Eu3 pairs at 5.71 Å and all at 6.02 Å", "energy_meV_per_magnetic_atom": 0.3}, {"order": "spins opposed in none of the Eu1–Eu1 pairs at 3.45 Å, none of the Eu2–Eu3 pairs at 3.70 Å, all of the Eu2–Eu2 pairs at 4.93 Å, none of the Eu1–Eu3 pairs at 5.71 Å and none at 6.02 Å", "energy_meV_per_magnetic_atom": 0.5}, {"order": "spins opposed in all of the Eu1–Eu1 pairs at 3.45 Å, none of the Eu2–Eu3 pairs at 3.70 Å, none of the Eu2–Eu2 pairs at 4.93 Å, none of the Eu1–Eu3 pairs at 5.71 Å and none at 6.02 Å", "energy_meV_per_magnetic_atom": 0.7}]}, "structure": {"cell": {"a": 9.366, "b": 10.968, "c": 11.5, "alpha": 104.55, "beta": 109.22, "gamma": 108.76}, "sites": [["Eu", "2i", 0.2136, 0.5561, 0.5888], ["Eu", "2i", 0.2354, 0.7236, 0.1765], ["Eu", "2i", 0.3345, 0.1596, 0.7984], ["Mo", "2i", 0.0689, 0.3699, 0.2023], ["Mo", "2i", 0.0847, 0.8113, 0.4481], ["Mo", "2i", 0.0888, 0.0331, 0.1819], ["Mo", "2i", 0.2668, 0.4836, 0.919], ["Mo", "2i", 0.4148, 0.2771, 0.5181], ["Mo", "2i", 0.4767, 0.0645, 0.1337], ["O", "1a", 0, 0, 0], ["O", "2i", 0.033, 0.4393, 0.3414], ["O", "2i", 0.0335, 0.6622, 0.4919], ["O", "2i", 0.0534, 0.4214, 0.8852], ["O", "2i", 0.0939, 0.0024, 0.8002], ["O", "2i", 0.1036, 0.2003, 0.6661], ["O", "2i", 0.1095, 0.8803, 0.1681], ["O", "2i", 0.1165, 0.7125, 0.9483], ["O", "2i", 0.149, 0.2456, 0.2255], ["O", "2i", 0.1885, 0.9664, 0.5926], ["O", "2i", 0.2215, 0.508, 0.1959], ["O", "2i", 0.2243, 0.8054, 0.3772], ["O", "2i", 0.2455, 0.1188, 0.3801], ["O", "2i", 0.2907, 0.5184, 0.7836], ["O", "2i", 0.3258, 0.1088, 0.1652], ["O", "2i", 0.3365, 0.3573, 0.9457], ["O", "2i", 0.3336, 0.7879, 0.7529], ["O", "2i", 0.341, 0.4034, 0.5483], ["O", "2i", 0.3817, 0.6457, 0.0646], ["O", "2i", 0.4151, 0.0587, 0.9605], ["O", "2i", 0.4168, 0.6644, 0.5213], ["O", "2i", 0.4551, 0.9266, 0.1979], ["O", "2i", 0.474, 0.235, 0.6601]], "relaxed_in": "r²SCAN", "starting_structure": "a measured one from the Crystallography Open Database"}, "ground_state": {"method": "r²SCAN", "program": "dft", "energy_above_hull_meV_per_atom": 2}, "notes_on_the_results": {"notes": ["By their coarse meshes of k-points, the list's energies can be several meV off.", "The lowest orders that were compared lie within 1 meV per magnetic atom of each other, so in this method the crystal would order only below about 10 K, if at all, unless other pairs of spins couple more strongly.", "Its Eu has a moment of about 6 μB, which marks it as trivalent, or nearly so. The real trivalent ion has no moment in its ground state, since its orbital moment, which is left out here, cancels its spin. r²SCAN also puts its one empty majority-spin 4f level at or just above the Fermi level, which closes any real gap or makes it far too narrow.", "The magnetic order is undecided, since the lowest states are too close to rank with confidence. One of them has opposed spins and no net moment, and the values are for another.", "This is the lowest state found from 40 collinear starts. The list's distances and energies, per Eu, are from rougher runs with fewer k-points, on the structure relaxed from parallel spins. With the full k-points, and relaxed only where that promised a gain, the best other state lies 0.3 meV per Eu higher. The list leaves out further states, from +0.5 up."]}}